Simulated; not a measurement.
{"formula": "ScAgBi2", "space_group": "P4/mmm", "property": "plasma frequency and Fermi velocity", "method": {"name": "r²SCAN", "program": "The DFT code and BoltzTraP2 26.3.1", "known_error": "In our tests on 28 metals, its plasma frequencies missed the measured ones by 13% in the median and were mostly too high, most of all in the magnets Fe and FeSn, at 1.7 and 2.6 times the measured."}, "notes": ["BoltzTraP2 interpolated the bands from 1260 irreducible k-points. The sums over the Fermi surface are at 300 K, without spin–orbit coupling. The plasma frequency is Drude's, unscreened. All electrons are taken to have one mean free path λ, which isn't calculated. Correlations that make electrons heavier are left out."], "values": {"plasma_frequency_eV": 6.36, "rms_fermi_velocity_1e5_m_per_s": 8.37, "resistivity_times_mean_free_path_1e-16_ohm_m2": 11.3, "lowest_plasma_frequency_eV": 5.05, "highest_plasma_frequency_eV": 6.93, "resistivity_times_mean_free_path_along_best_axis_1e-16_ohm_m2": 9.91, "resistivity_times_mean_free_path_along_worst_axis_1e-16_ohm_m2": 15.6}, "structure": {"cell": {"a": 4.926, "c": 4.032}, "sites": [["Sc", "1a", 0, 0, 0], ["Ag", "1c", 0.5, 0.5, 0], ["Bi", "2e", 0, 0.5, 0.5]], "relaxed_in": "r²SCAN", "starting_structure": "a calculated one from the Alexandria database"}, "ground_state": {"method": "r²SCAN", "program": "dft", "energy_above_hull_meV_per_atom": 188, "magnetic_order": "none"}, "notes_on_the_results": {"notes": ["The plasma frequency is 6.93 eV in the ab plane and 5.05 along c, with a root mean square of 6.36. On their own k-mesh, these sums have 0.54 states per eV and atom at the Fermi level.", "The resistivity times λ is 9.91 × 10⁻¹⁶ Ω m² in the ab plane and 15.6 along c, with a harmonic mean of 11.3."]}, "run_times": {"this_property": ["r²SCAN single point with band energies, 6 runs (4 atoms, 432 k-points): from 16 s (bands at 90 k-points) to 27 s (bands at 320 k-points) on 4 vCPUs (Intel Xeon), summing to 2.3 min.", "r²SCAN single point with band energies (4 atoms, 432 k-points, bands at 1,260 k-points): 12 s on 16 vCPUs (Intel Xeon).", "BoltzTraP2, band interpolation and Boltzmann transport, 4 runs (4 atoms, 4 bands): from 7 s (90 irreducible k-points) to 16 s (1,260 irreducible k-points) on 4 vCPUs (AMD EPYC), summing to 39 s.", "Together these used 15 vCPU-minutes."]}}